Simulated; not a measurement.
{"material": "A free film of tetragonal (P4₂/nmc) Hf0.5Zr0.5O2 with (101) faces, 6 layers of cations thick, at its crystal's own lattice, bare, doped with 1 × (1 Ta for Hf and 1 N for O) in the cell", "series": ["A free film of tetragonal (P4₂/nmc) Hf0.5Zr0.5O2 with (101) faces, 6 layers of cations thick, at its crystal's own lattice, bare, doped with 1 × (a dopant's neutral group) in the cell. What changes is the dopant.", "A free film of a compound in the phase tetragonal (P4₂/nmc) with (101) faces, 6 layers of cations thick, at its crystal's own lattice, bare, doped with 1 × (1 Ta for the host's cation and 1 N for O) in the cell. What changes is the compound.", "A free film of Hf0.5Zr0.5O2, 6 layers of cations thick, with 4 in each, at its crystal's own lattice, doped with 1 × (1 Ta for Hf and 1 N for O) in the cell. What changes is the phase and its face."], "method": "Plane-wave PAW DFT in VASP 6.6.1, with static nuclei and a 600 eV cutoff, on a neutral periodic film of Zr12Hf11TaO47N with 14 Å of vacuum and a dipole correction. It was cut from the crystal's r²SCAN+rVV10 structure (indexed on a cell of 3.580, 3.580 and 5.181 Å at 90.0°, 90.0° and 90.0°), with a face of 7.159 × 7.243 Å at 60.4°. Hf and Zr fill alternate planes, which cross the film. Energies are on a 1×2 k-mesh that is shifted off Γ. Levels are on a 2×2 one with Γ, which can miss a band's edge, and so are HSE06's energies, as differences from r²SCAN+rVV10's. One-shot HSE06 is HSE06's energy and levels on r²SCAN+rVV10's orbitals, without self-consistency. There is no vibrational energy, substrate or electrode. The cell has 24 cation sites, 4 in each layer, so the dopants aren't dilute. At each depth the learned potential PET-MAD, with an electrostatic term of ours, searched their sites and surroundings, from the undoped film's r²SCAN+rVV10 structure. The dopants stay in the named layers of cations, or for an anion beside them, and anything that only balances their charge may lie about a layer further. The middle is only 2 layers under a face's, so it isn't the bulk. It is both central layers, which dopants may share, so the sign of the vacuum's step there can depend on which the search took. A dopant may also take a Zr's place, and that Zr then takes a nearby Hf's in its layer. r²SCAN+rVV10 relaxed the lowest few, with every atom free and steps from PET-MAD, and the other functionals' values are single points on the lowest that keeps the phase, or failing that the lowest. For the solution energy the undoped film takes up 1 cation of monoclinic TaON and gives off 1 cation of monoclinic HfO2. By our own mark, a doped film keeps its phase if the bonds of the half of its cations that lie furthest from the dopants are, as vectors, within 0.16 Å of the undoped film's on average.", "known_errors": ["r²SCAN+rVV10's segregation energies, against 4 estimated from annealed surfaces (Y in ZrO2 and Al2O3, Ca in MgO and Mg in Al2O3): 143% off on average (our mark is 50%), and 3 are too large in size; 4 of 4 have the right sign. This missed our marks. Their trends across dopants, and the solution energies, are unchecked.", "The crystals' ionisation energies in HSE06, one-shot or self-consistent, against 9 from photoemission on oxides and GaN: 7% off on average (our mark is 10%), and 3 are too large in size; the changes between them are 71% off (mark 50%), and 24 of 27 go the right way. This missed our marks.", "A search with twice the effort, from another seed, found a lower form, by over 0.05 eV a cell, in 3 of 35 of the dopants' depths that keep their phase. The largest gain was 1.05 eV a cell, or 70% of their mean solution energy.", "In PBEsol, Quantum ESPRESSO's energies for each area differ from VASP's by 1.1% on average, in 82 of our bare films.", "On average over the 306 of our bare Hf0.5Zr0.5O2 films that had both, one-shot HSE06 differs from self-consistent HSE06 by 0.2% in the energy for each area, +0.05 eV (+0.6%) in the ionisation energy and +0.13 eV (+2.4%) in the gap.", "A dopant's own empty level may be further off. One-shot gaps are wider than self-consistent ones by 10% in TiO2, 32% in CeO2, and within 5% of them in our other compounds that had both.", "A doped film often has several nearly tied forms, and which is lowest can change the vacuum's step by 1 eV, or as much as its whole size."], "doubts": ["Some of these results are doubtful; see the notes after them."], "thickness_at_the_crystal's_density_nm": 1.77, "segregation_energy_eV_per_Ta": {"about": "The film's energy with the dopants there, over that with them in its middle.", "in the top layer": {"r²SCAN+rVV10": -0.366, "r²SCAN": -0.433, "PBEsol": -0.434, "LDA": -0.372, "one-shot HSE06": -0.503, "methods_agree_on_the_sign": "yes"}, "in the second layer": {"r²SCAN+rVV10": -0.326, "r²SCAN": -0.393, "PBEsol": -0.29, "LDA": -0.16, "one-shot HSE06": -0.439, "methods_agree_on_the_sign": "yes"}}, "about_the_edges": "Against the vacuum beside each face. The film's own edges are its last filled and first empty levels, wherever in the film they lie.", "the_undoped_film's_own_edges_eV": {"r²SCAN+rVV10": {"top": {"ionisation_energy": 7.13, "electron_affinity": 2.75}, "bottom": {"ionisation_energy": 7.14, "electron_affinity": 2.77}, "gap": 4.37}, "one-shot HSE06": {"top": {"ionisation_energy": 7.87, "electron_affinity": 2.24}, "bottom": {"ionisation_energy": 7.89, "electron_affinity": 2.26}, "gap": 5.63}}, "about_the_sites": "Coordinations are Hoppe's effective ones, with their weighted bond lengths, and charges are Bader's.", "with_the_dopants": {"in the top layer": {"search": "PET-MAD relaxed 665 starts, of which 46 left the phase, and r²SCAN+rVV10 relaxed 6. Of PET-MAD's starts, 3 came from the forms that like dopants or hosts take. The others ended -0.47 (out of the phase), +0.05, +0.05, +0.05 and +0.07 eV from this one.", "r²SCAN+rVV10_change_in_the_bonds_far_from_them_A": 0.04, "that_change_in_each_layer_from_the_top_A": [0.5, 0.4, 0.22, 0.08, 0.02, 0.02], "solution_energy_eV_per_Ta": {"r²SCAN+rVV10": 0.233, "r²SCAN": 0.112, "PBEsol": 0.154, "LDA": 0.285, "one-shot HSE06": 0.039, "methods_agree_on_the_sign": "yes"}, "change_from_the_undoped_film_in_the_top's_vacuum_over_the_bottom's_eV": {"r²SCAN+rVV10": 0.26, "r²SCAN": 0.26, "PBEsol": 0.23, "LDA": 0.22}, "the_film's_own_edges_eV": {"r²SCAN+rVV10": {"top": {"ionisation_energy": 6.97, "electron_affinity": 3.0}, "bottom": {"ionisation_energy": 6.73, "electron_affinity": 2.76}, "gap": 3.98}, "one-shot HSE06": {"top": {"ionisation_energy": 7.6, "electron_affinity": 2.49}, "bottom": {"ionisation_energy": 7.36, "electron_affinity": 2.25}, "gap": 5.11}}, "r²SCAN+rVV10_sites": [{"what": "Ta", "depth_under_the_top_layer_A": 0.02, "coordination": 5.4, "bond_A": 2.002, "bader_charge_e": 2.91}, {"what": "N", "depth_under_the_top_layer_A": 2.19, "distances_to_those_before_A": [4.18], "as": "1 N on 4 cations at 2.12 Å, -1.67 e"}]}, "in the second layer": {"search": "PET-MAD relaxed 607 starts, of which 89 left the phase, and r²SCAN+rVV10 relaxed 4. Of PET-MAD's starts, 4 came from the forms that like dopants or hosts take. The others ended -0.08 (out of the phase), +0.06 and +0.19 eV from this one.", "r²SCAN+rVV10_change_in_the_bonds_far_from_them_A": 0.1, "that_change_in_each_layer_from_the_top_A": [0.47, 0.45, 0.32, 0.16, 0.06, 0.06], "solution_energy_eV_per_Ta": {"r²SCAN+rVV10": 0.273, "r²SCAN": 0.152, "PBEsol": 0.298, "LDA": 0.498, "one-shot HSE06": 0.104, "methods_agree_on_the_sign": "yes"}, "change_from_the_undoped_film_in_the_top's_vacuum_over_the_bottom's_eV": {"r²SCAN+rVV10": -1.11, "r²SCAN": -1.11, "PBEsol": -1.02, "LDA": -1.02}, "the_film's_own_edges_eV": {"r²SCAN+rVV10": {"top": {"ionisation_energy": 6.03, "electron_affinity": 2.55}, "bottom": {"ionisation_energy": 7.16, "electron_affinity": 3.68}, "gap": 3.48}, "one-shot HSE06": {"top": {"ionisation_energy": 6.78, "electron_affinity": 2.05}, "bottom": {"ionisation_energy": 7.9, "electron_affinity": 3.18}, "gap": 4.73}}, "r²SCAN+rVV10_sites": [{"what": "Ta", "depth_under_the_top_layer_A": 2.94, "coordination": 6.3, "bond_A": 2.039, "bader_charge_e": 2.92}, {"what": "N", "depth_under_the_top_layer_A": 2.34, "distances_to_those_before_A": [2.02], "as": "1 N on 4 cations at 2.13 Å, -1.62 e"}]}, "in the middle": {"search": "PET-MAD relaxed 607 starts, of which 336 left the phase, and r²SCAN+rVV10 relaxed 4. Of PET-MAD's starts, 3 came from the forms that like dopants or hosts take. The others ended -0.42 (out of the phase), +0.03 and +0.04 eV from this one.", "r²SCAN+rVV10_change_in_the_bonds_far_from_them_A": 0.1, "that_change_in_each_layer_from_the_top_A": [0.25, 0.19, 0.12, 0.08, 0.03, 0.03], "solution_energy_eV_per_Ta": {"r²SCAN+rVV10": 0.599, "r²SCAN": 0.545, "PBEsol": 0.588, "LDA": 0.658, "one-shot HSE06": 0.543, "methods_agree_on_the_sign": "yes"}, "change_from_the_undoped_film_in_the_top's_vacuum_over_the_bottom's_eV": {"r²SCAN+rVV10": 0.01, "r²SCAN": 0.01, "PBEsol": 0.0, "LDA": 0.0}, "the_film's_own_edges_eV": {"r²SCAN+rVV10": {"top": {"ionisation_energy": 7.13, "electron_affinity": 2.99}, "bottom": {"ionisation_energy": 7.14, "electron_affinity": 3.0}, "gap": 4.14}, "one-shot HSE06": {"top": {"ionisation_energy": 7.84, "electron_affinity": 2.46}, "bottom": {"ionisation_energy": 7.85, "electron_affinity": 2.47}, "gap": 5.37}}, "r²SCAN+rVV10_sites": [{"what": "Ta", "depth_under_the_top_layer_A": 5.82, "coordination": 4.5, "bond_A": 1.965, "bader_charge_e": 2.85}, {"what": "N", "depth_under_the_top_layer_A": 5.27, "distances_to_those_before_A": [1.91], "as": "1 N on 4 cations at 2.16 Å, -1.61 e"}]}}, "r²SCAN+rVV10_structure_with_the_dopants_in_the_top_layer": {"cell_A": [[7.159, 0.0, 0.0], [3.58, 6.297, 0.0], [0.0, 0.0, 30.6]], "fractional_positions": {"O": "0.9922 0.3686 0.7707; 0.1474 0.6662 0.7651; 0.5883 0.2997 0.7598; 0.6440 0.7597 0.7597; 0.2498 0.9786 0.7432; 0.8082 0.9468 0.7209; 0.2436 0.3670 0.7062; 0.7493 0.4582 0.7052; 0.3453 0.6729 0.6797; 0.4968 0.0098 0.6706; 0.9300 0.6351 0.6678; 0.5940 0.3054 0.6314; 0.1403 0.2854 0.6197; 0.6006 0.7006 0.6114; 0.1204 0.7504 0.6109; 0.7221 0.9736 0.5797; 0.2670 0.9570 0.5697; 0.8289 0.3591 0.5679; 0.3138 0.4066 0.5635; 0.9408 0.6233 0.5294; 0.4641 0.6116 0.5244; 0.4715 0.0580 0.5152; 0.9552 0.0356 0.5151; 0.0968 0.2813 0.4786; 0.6100 0.2771 0.4760; 0.1569 0.7001 0.4697; 0.6489 0.7205 0.4669; 0.2808 0.9421 0.4303; 0.7896 0.9383 0.4289; 0.8120 0.3765 0.4194; 0.3090 0.3708 0.4192; 0.4504 0.5993 0.3807; 0.9510 0.5986 0.3805; 0.4856 0.0368 0.3728; 0.9825 0.0437 0.3720; 0.6198 0.2649 0.3322; 0.1223 0.2644 0.3320; 0.1481 0.7045 0.3241; 0.6505 0.7038 0.3238; 0.2887 0.9241 0.2864; 0.7893 0.9261 0.2859; 0.8200 0.3662 0.2784; 0.3191 0.3687 0.2780; 0.4577 0.5910 0.2357; 0.9564 0.5917 0.2357; 0.4805 0.0367 0.2296; 0.9849 0.0364 0.2293", "Zr": "0.4414 0.6318 0.7421; 0.4788 0.0866 0.7367; 0.8024 0.9522 0.6464; 0.2874 0.9343 0.6385; 0.1374 0.2641 0.5457; 0.6350 0.2473 0.5442; 0.4727 0.5768 0.4488; 0.9679 0.5753 0.4484; 0.3028 0.9005 0.3536; 0.8047 0.9001 0.3531; 0.6413 0.2252 0.2593; 0.1440 0.2213 0.2591", "Ta": "0.9567 0.5984 0.7369", "Hf": "0.9187 0.1629 0.7341; 0.2747 0.4612 0.6439; 0.8193 0.4155 0.6398; 0.6236 0.7668 0.5473; 0.1488 0.7446 0.5430; 0.9625 0.0824 0.4488; 0.4715 0.0747 0.4477; 0.3000 0.4058 0.3516; 0.8017 0.4046 0.3512; 0.1335 0.7377 0.2565; 0.6341 0.7371 0.2565", "N": "0.9798 0.0936 0.6660"}}, "notes_on_the_results": {"doubts": ["The film with the dopants in the top layer is only metastable. Another, in which the bonds far from them change by 0.48 Å, lies 0.47 eV a cell lower in r²SCAN+rVV10. No barrier towards the lower film was calculated, so this one may only rest on a shoulder on the way there.", "The film with the dopants in the second layer is only metastable. Another, in which the bonds far from them change by 0.48 Å, lies 0.08 eV a cell lower in r²SCAN+rVV10. No barrier towards the lower film was calculated, so this one may only rest on a shoulder on the way there.", "PET-MAD hasn't shown that the film with the dopants in the second layer returns to its phase with the host's own atoms put back, so its values may include a lasting rearrangement of the host.", "The film with the dopants in the middle is only metastable. Another, in which the bonds far from them change by 0.50 Å, lies 0.42 eV a cell lower in r²SCAN+rVV10. No barrier towards the lower film was calculated, so this one may only rest on a shoulder on the way there.", "The undoped film may have such a lower form too, whether or not its own record has found one, so this doesn't show that the dopants cause it."]}, "run_times": ["a crystal's r²SCAN+rVV10 relaxation in VASP, with steps from PET-MAD, 2 runs (12 atoms): 246 to 473 s each on 16 vCPUs (AMD EPYC).", "a search of the faces with the learned potential PET-MAD, 2 runs (72 atoms): 333 to 535 s each on 16 vCPUs (AMD EPYC).", "a film's r²SCAN+rVV10 relaxation in VASP, with steps from PET-MAD, 17 runs (72 atoms): 801 to 2,414 s each on 16 vCPUs (AMD EPYC, Intel Xeon).", "a search of the dopants' sites with the learned potential PET-MAD, 12 runs (72 atoms): 285 to 536 s each on 32 vCPUs (AMD EPYC, Intel Xeon).", "a search of the dopants' sites with the learned potential PET-MAD, 4 runs (72 atoms): 71 to 173 s each on 8 vCPUs (AMD EPYC, Intel Xeon).", "a film's single points in VASP, in r²SCAN+rVV10, r²SCAN, PBEsol and the LDA, with Bader's charges by critic2, 4 runs (72 atoms): 1,331 to 1,582 s each on 16 vCPUs (AMD EPYC).", "a film's one-shot HSE06 single point in VASP, after one in r²SCAN+rVV10, 4 runs (72 atoms): 1,212 to 2,058 s each on 32 vCPUs (AMD EPYC, Intel Xeon).", "a crystal's single points in VASP, in r²SCAN+rVV10, r²SCAN, PBEsol and the LDA, with Bader's charges by critic2, 2 runs (12 atoms): 261 to 302 s each on 8 vCPUs (AMD EPYC).", "a crystal's one-shot HSE06 single point in VASP, after one in r²SCAN+rVV10, 3 runs (12 atoms): 135 to 313 s each on 8 vCPUs (AMD EPYC).", "a crystal's r²SCAN+rVV10 relaxation in VASP, with steps from PET-MAD (12 atoms): 499 s on 8 vCPUs (AMD EPYC).", "a crystal's single points in VASP, in r²SCAN+rVV10, r²SCAN, PBEsol and the LDA, with Bader's charges by critic2 (12 atoms): 176 s on 16 vCPUs (AMD EPYC)."]}